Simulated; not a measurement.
{"formula": "BaV2O6·H2O", "space_group": "P2_12_12_1", "property": "relaxed structure and ground state", "method": {"name": "RPBE", "program": "dft", "in_general": "The crystal is relaxed with density functional theory in a plane-wave PAW code, using RPBE, a GGA functional, with spin. DFT starts from a learned potential's guess (PET-MAD or PET-OMat) where that lies near the starting structure, and from the starting structure too where the guess goes far. A few collinear magnetic orders are tried wherever a moment survives, and the relaxation keeps the starting symmetry unless such an order lowers it. All this is at 0 K, for perfectly ordered crystals, without zero-point energy, spin–orbit coupling, a Hubbard U or long-range dispersion forces."}, "values": {"volume_Å3_per_atom": 16.09, "density_g_per_cm3": 3.04, "formation_energy_eV_per_atom": -2.152, "band_gap_eV": 3.04, "least_direct_gap_eV": 3.06, "magnetic_order": "none"}, "structure": {"cell": {"a": 7.606, "b": 9.221, "c": 11.01}, "sites": [["Ba", "4a", 0.207, 0.1291, 0.4734], ["V", "4a", 0.019, 0.7875, 0.668], ["V", "4a", 0.1922, 0.5162, 0.4808], ["O", "4a", -0.0227, 0.26, 0.6823], ["O", "4a", 0.0624, 0.6183, 0.5879], ["O", "4a", 0.0527, 0.4041, 0.4074], ["O", "4a", 0.1019, 0.8955, 0.3292], ["O", "4a", 0.1641, 0.5931, 0.0479], ["O", "4a", 0.197, 0.3602, 0.8783], ["O", "4a", 0.1736, 0.9055, 0.6336], ["H", "4a", 0.042, 0.9017, 0.2503], ["H", "4a", 0.1527, 0.7983, 0.3338]], "relaxed_in": "RPBE", "starting_structure": "one from the Crystallography Open Database (Avtamonova et al., Izvestiya Akademii Nauk SSSR, Neorganicheskie Materialy, 1988), to which we added H by geometry", "before_relaxation": {"space_group": "P2_12_12_1", "cell": {"a": 7.412, "b": 9.011, "c": 9.741}, "sites": [["Ba", "4a", 0.2448, 0.0999, 0.4794], ["V", "4a", 0.0343, 0.7667, 0.6771], ["V", "4a", 0.2296, 0.4954, 0.4953], ["O", "4a", 0.0089, 0.2387, 0.6584], ["O", "4a", 0.054, 0.5894, 0.5916], ["O", "4a", 0.118, 0.3785, 0.396], ["O", "4a", 0.125, 0.861, 0.321], ["O", "4a", 0.1341, 0.6052, 0.0925], ["O", "4a", 0.144, 0.3736, 0.8959], ["O", "4a", 0.2213, 0.8639, 0.6709], ["H", "4a", 0.0615, 0.8351, 0.2348], ["H", "4a", 0.1735, 0.7696, 0.3637]]}}, "notes_on_the_results": {"notes": ["Relaxed BaV₂O₆·H₂O: space group P2_12_12_1, 48 atoms in the primitive cell, 16.09 Å³ per atom, 3.04 g/cm³", "Neighbours: Ba has 8 O at 2.73 to 3.13 Å [1 more O at 3.60 Å]. V1 and V2 have 4 O at 1.65 to 1.85 Å [VO₄ tetrahedron, uneven bonds, angles 105 to 113°]. O1, O3 and O5 have 1 V at 1.66 to 1.69 Å and 2 Ba at 2.85 to 3.13 Å. O2 and O6 have 2 V at 1.80 to 1.85 Å (145 to 150° apart). O4 has 2 H at 0.98 Å (106° apart) and 1 Ba at 2.79 Å. O7 has 1 V at 1.65 Å and 1 Ba at 2.73 Å. H1 and H2 have 1 O at 0.98 Å, and face 1 O at 1.88 to 1.92 Å (O–H···O 161 to 174°). The shortest V–V distance is 3.48 Å and Ba–V 3.57 Å.", "DFT ends in this structure both from the starting structure and from a learned potential's guess.", "Formation energy: −2.152 eV per atom, from bcc Ba (space group Im-3m), bcc V (space group Im-3m), O₂ molecules and H₂ molecules.", "Magnetism: no moments survive from a start with parallel spins.", "Band gap (RPBE): 3.04 eV, indirect, from Γ to a point near k = (0.29, 0.39, 0.06). The least direct gap is 3.06 eV, at Γ. Here k is in the reciprocal axes of the conventional cell."]}, "run_times": {"this_calculation": ["The learned potential PET-OMat, first guess at the structure, which DFT may not use (48 atoms): 13 s on 4 vCPUs (Intel Xeon).", "RPBE single point, 3 runs (48 atoms): from 18 s (3×3×3 k-mesh, spin-polarised) to 28 s (60 k-points) on 16 vCPUs (AMD EPYC), summing to 64 s.", "RPBE relaxation, 4 runs (48 atoms): from 11 s (12 k-points, 2 steps) to 56 s (3×3×3 k-mesh, 11 steps) on 16 vCPUs, summing to 1.9 min.", "RPBE single point with band energies, 2 runs (48 atoms, 18 k-points): 26 s (bands at 14 k-points) and 45 s (bands at 48 k-points) on 16 vCPUs.", "Together these used 66 vCPU-minutes."]}}